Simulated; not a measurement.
{"formula": "BaCu4S3", "space_group": "Cmcm", "property": "infrared spectrum", "method": {"name": "r²SCAN, from the harmonic vibrations at Γ and the Born charges", "program": "dft", "known_error": "In our tests of r²SCAN on 200 measured infrared and Raman lines of 41 crystals, half of the frequencies were within 1.6% and nine in ten within 7%, soft ones worst, but no intensity was compared with a measurement."}, "notes": ["By symmetry, the optical modes are 8Ag + 5B1g + 3B2g + 8B3g, seen in Raman spectra alone; 7B1u + 7B2u + 4B3u, seen in infrared spectra alone; and 3Au, seen in neither.", "Only a few kinds of bond are examined in naming a mode's motion, so it may also stretch others.", "The lines are at their harmonic, transverse frequencies, and a negative one is imaginary. Stability away from Γ wasn't calculated. Intensities are areas, averaged over directions and for a mole of the formula as it's written. A relative one has the largest as 100, and is null where symmetry forbids the line. Brackets give the direction of the field that is absorbed. Only the main shares of the kinetic energy are given.", "The remaining notes are on the crystal's structure and ground state.", "r²SCAN puts Cu's and Ag's filled d levels too high, so such a compound's gap is typically 0.6 to 1.1 eV too narrow, and can close."], "caution": "Some of these results are doubtful; see the notes after them.", "structure": {"cell": {"a": 3.93, "b": 14.476, "c": 10.099}, "sites": [["Ba", "4c", 0, 0.2544, 0.25], ["Cu", "8f", 0, 0.092, 0.5218], ["Cu", "8f", 0, 0.5026, 0.1267], ["S", "4c", 0, 0.9422, 0.25], ["S", "8f", 0, 0.3504, 0.5513]], "relaxed_in": "r²SCAN", "starting_structure": "a measured one from the Crystallography Open Database"}, "values": {"infrared_active_lines": 18, "strongest_line_cm-1": null}, "ground_state": {"method": "r²SCAN", "program": "dft", "energy_above_hull_meV_per_atom": 9, "magnetic_order": "none"}, "notes_on_the_results": {"notes": ["In r²SCAN the gap is only 0.19 eV, under the 0.3 eV that we ask of an infrared spectrum. So the spectrum's numbers are only as calculated, and none but the number of lines counts as a value.", "The second strongest line, at 126 cm⁻¹, is 91% as strong as the strongest, so a small error could make them change places.", "The Born charges, as means over directions and each element's atoms, are 3.20 for Ba, 0.85 for Cu and −2.20 for S. A line's dipole needn't follow from the mean Born charges, since their principal values run from 2.49 to 3.62 for Ba, from 0.23 to 1.20 for Cu and from −2.91 to −1.47 for S.", "The lowest vibration at Γ, at 19i cm⁻¹, is too near zero to tell whether the crystal would distort."]}, "run_times": {"this_property": ["r²SCAN DFPT Γ-point phonons, permittivity and Born charges with their ground state (16 atoms, 144 k-points, further k-points of its own for the field's response): 3.9 min on 16 vCPUs (AMD EPYC)."]}}